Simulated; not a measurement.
{"property": "adsorption energy", "adsorbate": "ZnEt2", "adsorbate_name": "diethylzinc", "adsorbate_formula": "C4H10Zn", "surface": "bare cubic TaN(100), distorted", "series": ["Adsorption of ZnEt2 on the bare (100) faces of cubic nitrides and carbides, changing the compound"], "definition": "The energy of the slab with one adsorbate, less those of the relaxed clean slab and the free adsorbate, so that a negative one means binding. It has no zero-point, thermal or spin–orbit term.", "method": "Plane-wave PAW DFT, with a dipole correction and Gaussian smearing of 0.2 eV, extrapolated to none. r²SCAN+rVV10 relaxed the slabs at a cutoff of 570 eV with a Γ-centred 3×3 mesh. rev-vdW-DF2 and vdW-DF2 each relaxed the lowest structure and its references again, with no search of its own (so a looser form may be lower in it) and with the slab scaled to its own lattice, at 510 eV (570 for vdW-DF2). The free adsorbate is in a box, at Γ with 0.01 eV of smearing, relaxed from a conformer that the learned potential OrbMol chose. The DFT code's cutoffs are the middle of a smooth edge, and its single points have its search for lower electronic states. The slab's runs have no spin.", "slab": "The slab was cut from the bulk crystal, with 3 atomic layers. The lowest is held at the bulk's places. The best arrangements from annealing with the learned potential PET-MAD-S were at most 0.01 eV lower in DFT. Its cell has 48 Ta and 48 N, and one adsorbate on one side, which is 0.65 per nm².", "search": "The learned potential PET-MAD with D3 and another learned potential proposed poses from 240 starts and 48 further moves. DFT took a few steps in 10 trials, and went on to relax 5. The search was for the whole molecule, and didn't look for its reactions, whose products may lie much lower. Starts were put in contact, so a barrier may lie between the gas and a structure here.", "known_errors": "Against 5 measured energies of small molecules on RuO₂, IrO₂ and TiN, r²SCAN+rVV10 failed our check. It missed them by 0.47 eV on average (41% of their mean), mostly binding too strongly. The other methods' errors in the energies were 31% in rev-vdW-DF2, 17% in vdW-DF2 and 36% in RPBE. None of those adsorbates had Zn. Against the RPA on its own structures, on Cu, Ru, Mo and TiN, r²SCAN+rVV10 bound molecules more strongly by 0.42 eV on average (44%, in 38 cases), and atoms and radicals by 0.45 eV (12%, in 17). rev-vdW-DF2 did so by 21% and 13%. In 70 random cases, two searches that were at least as thorough as this one differed by over 0.05 eV in five (by up to 1.2 eV, or about 50%), and in a sixth only one of them found a minimum with the molecule whole. So a lower structure is missed in a few per cent or more. In 25 cases, 1.3 to 2 times the area moved the energy by 0.02 eV on average (1%), and 0.19 at most. On ten metallic faces two more held layers moved CO's and O's energies by 0.06 eV on average (2%), and by 0.13 at most. ", "notes": ["Real cubic TaN has vacancies. This perfect, thin slab distorts, which lifts one top N in four and lowers the energy by about 0.17 eV for each top Ta. That pattern is this cell's, not a measured one, and an adsorbate can change it.", "The energies here count from a higher, metastable form."], "adsorption_energy_eV": {"r²SCAN+rVV10": -1.51, "rev-vdW-DF2": -1.05, "vdW-DF2": -0.6}, "agreement": "The 3 functionals agree on the sign. They span 0.91 eV, or 60% of r²SCAN+rVV10's value.", "log10_of_the_desorption_rate_per_s": {"about": "Only an estimate, which takes the binding energy for the barrier. Its prefactor of 1e16 per second is assumed, and could be off by two or three powers of ten. Each 0.1 eV of error in the energy is about another, and r²SCAN+rVV10 mostly binds too strongly, so the true rate is probably higher, and may lie outside the range. A reaction may come first.", "150 °C": {"r²SCAN+rVV10": -2, "range_over_the_functionals": [-2, 9]}, "300 °C": {"r²SCAN+rVV10": 3, "range_over_the_functionals": [3, 11]}}, "in_r²SCAN+rVV10": {"geometry": {"about": "A bond here is a distance within 0.4 Å of the sum of two covalent radii, or 0.3 Å with H.", "binding": "Its Zn is bonded to 1 N and 2 Ta of the surface; 2 of its C are each bonded to 1 Ta of the surface.", "bonds_to_the_surface": {"adsorbate Zn (which had bonds to 2 C) to surface Ta (which had 5 N among its neighbours)": {"ang": [2.8, 2.8], "bond_index_ICOBI": [0.06, 0.06]}, "adsorbate Zn (which had bonds to 2 C) to surface N (which had bonds to 5 Ta)": {"ang": [2.08], "bond_index_ICOBI": [0.16]}, "adsorbate C (which had bonds to 1 C, 2 H and 1 Zn) to surface Ta (which had 5 N among its neighbours)": {"ang": [2.81, 2.82], "bond_index_ICOBI": [0.2, 0.2]}}, "height_of_its_lowest_Zn_over_the_outermost_N_ang": 1.67, "its_most_changed_bonds_free_and_adsorbed_ang": {"Zn–C": [[1.93, 1.986], [1.93, 1.985]], "C–H": [[1.092, 1.104], [1.092, 1.102], [1.096, 1.1], [1.096, 1.099]]}, "angles_free_and_adsorbed_deg": {"at its bonded Zn": [[179.8], [138.4]]}, "largest_move_in_the_slab_but_for_H_ang": {"N": 0.2}, "shortest_distance_to_its_periodic_images_ang": 6.54}, "parts_of_the_energy_eV": {"straining_the_slab": 0.22, "straining_the_adsorbate": 0.59, "joining_the_two_in_those_shapes": -2.32}, "rVV10's_term_within_the_whole_eV": -0.63, "bader_charges_e": {"net_on_the_adsorbate's_atoms": -0.09, "at_its_closest_bonds_before_and_after": {"adsorbate Zn (which had bonds to 2 C)": [0.78, 0.82], "surface N (which had bonds to 5 Ta)": [-1.67, -1.67], "adsorbate C (which had bonds to 1 C, 2 H and 1 Zn)": [-0.31, -0.38], "surface Ta (which had 5 N among its neighbours)": [1.81, 1.75]}}, "dipole_of_the_free_adsorbate_debye": 0.04, "work_function_clean_and_covered_eV": [3.35, 3.05], "d_band_centre_of_the_clean_site_from_the_fermi_level_eV": {"Ta": 0.54}, "other_relaxed_structures": [{"binding": "Its Zn is bonded to 1 N of the surface; 2 of its H are each bonded to 1 Ta of the surface; 2 of its C are each bonded to 1 Ta of the surface.", "closest_bonds": ["adsorbate Zn (which had bonds to 2 C) to surface N (which had bonds to 5 Ta), 2.03 Å", "adsorbate H (which had bonds to 1 C) to surface Ta (which had 5 N among its neighbours), 2.19 Å"], "energy_from_the_same_zero_eV": -1.49}, {"binding": "Its Zn is bonded to 1 N and 2 Ta of the surface; 1 of its C is bonded to 1 Ta of the surface.", "closest_bonds": ["adsorbate Zn (which had bonds to 2 C) to surface Ta (which had 5 N among its neighbours), 2.80 Å", "adsorbate Zn (which had bonds to 2 C) to surface Ta (which had 5 N among its neighbours), 2.81 Å"], "energy_from_the_same_zero_eV": -1.46}, {"binding": "Its Zn is bonded to 1 N and 2 Ta of the surface; 2 of its C are each bonded to 1 Ta of the surface.", "closest_bonds": ["adsorbate Zn (which had bonds to 2 C) to surface Ta (which had 5 N among its neighbours), 2.73 Å", "adsorbate Zn (which had bonds to 2 C) to surface Ta (which had 5 N among its neighbours), 2.74 Å"], "energy_from_the_same_zero_eV": -1.45}, {"binding": "It is split into C2H5Zn (bonded to the surface's N) and C2H5 (bonded to the surface's Ta). Within the adsorbate 1 Zn–C bond opened.", "energy_from_the_same_zero_eV": -1.33}], "structure": {"about": "In Å, from the slab's nearest atom, with z along the outward normal.", "cell_ang": [[12.409, 0.0, 0.0], [0.0, 12.409, 0.0], [0.0, 0.0, 29.0]], "adsorbate": ["Zn -1.37 0.01 1.56", "C -3.37 1.97 2.41", "C -1.92 1.88 1.95", "H -3.54 1.40 3.33", "H -3.69 3.00 2.59", "H -4.07 1.55 1.67", "H -1.23 2.09 2.78", "H -1.69 2.71 1.27", "C -3.48 -1.85 2.34", "C -2.00 -1.83 1.95", "H -4.12 -1.37 1.58", "H -3.87 -2.86 2.49", "H -3.66 -1.29 3.26", "H -1.37 -2.07 2.82", "H -1.78 -2.68 1.29"], "nearest_atoms_of_the_slab": ["N 0.00 0.00 0.00", "Ta -1.52 1.50 -0.81", "Ta -1.53 -1.49 -0.81", "N -0.03 3.12 -0.56", "N -3.17 -3.11 -0.76", "N -3.17 3.11 -0.76", "Ta -4.87 -1.63 -0.86", "N -0.04 -3.12 -0.55", "Ta -4.87 1.63 -0.86", "N -3.25 0.00 -0.73", "Ta -1.51 4.76 -0.86", "Ta -1.51 -4.75 -0.86", "N -6.27 3.11 -0.17", "N -6.27 -3.11 -0.17", "N -6.34 0.00 -0.54", "Ta 1.34 1.43 -0.83", "Ta 1.34 -1.43 -0.83", "Ta -4.86 -4.58 -0.86"]}}, "as_the_other_functionals_relaxed_it": {"rev-vdW-DF2": {"lattice_longer_by_percent": 0.4, "binding": "Its Zn is bonded to 2 Ta of the surface; 2 of its C are each bonded to 1 Ta of the surface.", "bond_from_its_Zn_to_Ta_ang": 2.8}, "vdW-DF2": {"lattice_longer_by_percent": 2.9, "binding": "Its Zn is bonded to 2 Ta of the surface.", "bond_from_its_Zn_to_Ta_ang": 3.24, "note": "Relaxed again without the adsorbate, its slab ended 0.05 eV below its first form in this functional, and its energies count from that lower one."}}, "orbital_levels_from_the_vacuum_eV": {"about": "An empty level within 1.2 eV of the vacuum is left out.", "r²SCAN+rVV10": {"free_adsorbate": {"highest_filled": -5.64}}}, "runs_below": "They are those on the slab with its adsorbate, and any that ran out of memory. The references' had like inputs, and are left out with their warnings. The first steps were stopped after six on purpose, which the DFT code can call a failure.", "run_times": ["run in the DFT code that needed more memory, 5 runs: 34 to 237 s each on 8 vCPUs (AMD EPYC).", "relaxations with a learned potential, and not DFT (111 atoms): 29 s on one shared H100.", "search for poses with the learned potential PET-MAD-S 1.6.0 and D3 (111 atoms): 1,409 s on 16 vCPUs (AMD EPYC).", "r²SCAN+rVV10 first steps from several poses in the DFT code, 3 runs (111 atoms): 1,408 to 3,653 s each on 16 vCPUs (AMD EPYC).", "r²SCAN+rVV10 relaxation, 5 runs (111 atoms): 893 to 2,774 s each on 16 vCPUs (AMD EPYC).", "run in the DFT code that needed more memory, 3 runs: 624 to 746 s each on 16 vCPUs (AMD EPYC).", "r²SCAN+rVV10 single point, 2 runs (111 atoms): 667 to 688 s each on 32 vCPUs (AMD EPYC, Intel Xeon).", "r²SCAN+rVV10 single point, 4 runs (111 atoms): 484 to 844 s each on 16 vCPUs (AMD EPYC).", "rev-vdW-DF2 relaxation (111 atoms): 1,369 s on 16 vCPUs (AMD EPYC).", "rev-vdW-DF2 single point (111 atoms): 191 s on 16 vCPUs (AMD EPYC).", "vdW-DF2 relaxation (111 atoms): 2,996 s on 16 vCPUs (AMD EPYC).", "vdW-DF2 single point (111 atoms): 387 s on 16 vCPUs (Intel Xeon)."]}